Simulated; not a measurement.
{"material": "amorphous Hf₀.₇Sc₀.₃O₁.₈₅ on 4H-SiC", "family": "amorphous insulators on GaN and silicon carbide", "design": {"channel": "4H-SiC", "host": "Hf", "guest": "Sc", "share": 0.3, "nitrogen": 0}, "what": "band alignment of amorphous Hf₀.₇Sc₀.₃O₁.₈₅ on 4H-SiC(0001)", "method": "The line-up is the mean of 10 stacks in r²SCAN, and the insulator's edges are the median of 6 vibrating cells in dielectric-dependent PBE0. All were quenched with the learned potential PET-MAD. The channel's edges are HSE06's, with spin–orbit coupling. The code is our DFT code, but for the channel's lattice and spin–orbit shift and the permittivity, which are VASP's. The interfaces are abrupt, with no interlayer. A stack has a gap if r²SCAN gives it over 0.3 eV at its one k-point. The others are averaged in, and the barriers are unsound if they are the majority. The optical permittivity is from r²SCAN in VASP.", "check_against_measurements": {"summary": "Barriers for holes were compared with 18 photoemission values from three groups, mostly of simple oxides on GaN. A change of insulator within one group's values was 0.63 eV off, against 1.03 eV for predicting no change, but among the metal oxides alone it was hardly better than predicting no change. Barriers for electrons failed the same check (1.6 eV off, no better than no change), and oxynitrides, the interface's own dipole and the other properties are unchecked.", "properties": {"barrier for holes": {"bar": "missed, with an error in a change of 0.63 eV, where 0.5 was allowed and predicting no change gives 1.03", "least_change_taken_as_resolved": "0.65 eV"}}, "failed": {"barrier for electrons": "an error in a change of 1.63 eV, against a bar of 0.50 and 1.60 for predicting no change"}}, "known_limit": "Against 12 measured cases on GaN and SiC, ten of this method's conduction edges were within about 0.8 eV, as often high as low. MgO's was about 3 eV too low, and that of an oxide of Al and Ti 1.5 eV too high. So a change in the barrier for electrons between insulators was no better than predicting none.", "caveats": ["By our own rule, a cell is partly crystallised if its cations' strongest Bragg peak is over half a perfect crystal's. Glassy ones have 0.15 to 0.4 of it, and some lie between.", "The hybrid's gaps of these glasses can miss those of real films by about 2 eV either way. Silica's is 9.9 eV against a measured 8.9 (Afanas'ev and Stesmans, 2000), and MgO's barriers on GaN are 2.3 eV for holes and 0.1 for electrons, against a measured 1.2 and 2.8 (Supardan and colleagues, 2019)."], "against_photoemission": "This very pair wasn't compared. In the check's HfO₂ on 4H-SiC, the insulator's conduction edge over the channel's valence edge is 0.23 eV above one group's measured value, and the barrier for holes is 0.57 eV above one group's measured value. This design may miss by another amount.", "percent_of_stacks_with_a_gap": 100.0, "channel_gap_ev": 3.137, "values": {"electron_barrier_ev": 0.863, "hole_barrier_ev": 2.206, "insulator_gap_ev": 6.205, "density_g_cm3": 7.627, "optical_permittivity": 4.119}, "standard_errors_of_sampling": {"electron_barrier_ev": 0.079, "hole_barrier_ev": 0.079, "insulator_gap_ev": 0.074, "density_g_cm3": 0.105, "optical_permittivity": 0.053}, "partly_crystallised_but_counted_with_the_rest": {"stacks": "0 of 10", "cells_of_the_glass": "2 of 6"}, "definitions": "The barrier for holes is the channel's valence edge less the insulator's, and that for electrons is the insulator's conduction edge less the channel's. By our own rule, the glass's valence edge passes over one filled level for every 20 anions, which in oxides usually puts it 0.2 to 0.7 eV under the highest, and with nitrogen can put it further. Its conduction edge passes over up to as many empty levels that are spread over fewer than ten atoms.", "run_times": ["r²SCAN and HSE06 on the channel's crystal in our DFT code (8 atoms): 8 s on 16 vCPUs (Intel Xeon).", "melt, quench and vibrations of the glass with PET-MAD, 6 runs (97 atoms): 1,925 to 2,149 s each on 4 vCPUs (AMD EPYC).", "r²SCAN relaxation of the glass in our DFT code, 6 runs (97 atoms): 108 to 354 s each on 16 vCPUs (AMD EPYC, Intel Xeon).", "levels of the glass in our DFT code, once with HSE06 and twice with dielectric-dependent PBE0, 6 runs (97 atoms): 325 to 1,279 s each on 16 vCPUs (AMD EPYC, Intel Xeon).", "melt and quench of the insulator on the channel with PET-MAD, 10 runs (274 atoms): 1,068 to 1,601 s each on 16 vCPUs (AMD EPYC).", "r²SCAN relaxation of the stack in our DFT code, 10 runs (370 atoms): 255 to 606 s each on 16 vCPUs (Intel Xeon)."]}